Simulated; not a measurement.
{"formula": "Sc4Co7Ge6", "space_group": "Im-3m", "property": "magnetic moments under pressure", "method": {"name": "r²SCAN, from cells of slightly less and more volume with the shape and atoms relaxed, at 0 K", "program": "dft", "known_error": "In our tests of r²SCAN on three strongly magnetic metals, the net moment's fall with pressure was within 12% of the measured one in two of them, but three times too small in YFe₂, and in 29 crystals whose d ln m/d ln V was 1 or more, another meta-GGA found no magnetic order in half, and typically differed by a factor of two in the rest."}, "notes": ["The remaining notes are on the crystal's structure and ground state.", "r²SCAN can give a metal moments that are too large, or that the real one lacks, and can choose the wrong order."], "caution": "The crystal's structure or ground state is in some doubt; see the notes after the results.", "values": {"log_moment_slope_with_log_volume": 3.87, "hydrostatic_bulk_modulus_GPa": 143}, "structure": {"cell": {"a": 7.806}, "sites": [["Sc", "8c", 0.25, 0.25, 0.25], ["Co", "2a", 0, 0, 0], ["Co", "12d", 0.25, 0, 0.5], ["Ge", "12e", 0.3155, 0, 0]], "relaxed_in": "r²SCAN", "starting_structure": "a calculated one from the Materials Project"}, "ground_state": {"method": "r²SCAN", "program": "dft", "energy_above_hull_meV_per_atom": 0, "magnetic_order": "antiferromagnetic"}, "notes_on_the_results": {"notes": ["With 2% less and more volume (steps of 0.02 in ln V), and the shape and atoms relaxed, in the same magnetic order, the pressure changes by +3.00 and −2.71 GPa, which is a bulk modulus of 143 GPa.", "The integral of the spin density's size, which is 0.36 μB per atom, changes by −7.49% when squeezed and by +7.97% when stretched, so d ln m/d ln V is 3.87.", "The remaining notes are on the crystal's structure and ground state.", "A non-collinear magnetic order, of which none was calculated, is likely to be lower.", "In its magnetic order, a distortion strains the crystal by up to 0.2%, which is averaged out in the structure that is given."]}, "run_times": {"this_property": ["r²SCAN relaxation in a fixed cell, 5 runs (34 atoms, 200 k-points, spin-polarised): from 68 s (1 step) to 2.3 min (3 steps) on 16 vCPUs (AMD EPYC), summing to 8.7 min."]}}